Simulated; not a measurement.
{"formula": "Zn3FeInO6", "space_group": "R3m", "property": "infrared spectrum", "method": {"name": "r²SCAN+U (U = 2.5 eV on Fe), from the harmonic vibrations at Γ and the Born charges, with those charges from Berry phases, and with the electronic permittivity in HSE06", "program": "dft", "known_error": "In our tests of r²SCAN on 200 measured infrared and Raman lines of 41 crystals, half of the frequencies were within 1.6% and nine in ten within 7%, soft ones worst, but no intensity was compared with a measurement; none of those tests was on a magnet."}, "notes": ["In our tests HSE06's electronic permittivity was 5% below the measured one in MnO, and 7 to 25% below PBEsol+U's in four oxides.", "By symmetry, the optical modes are 10A1 + 10E, seen in both Raman and infrared spectra.", "Only a few kinds of bond are examined in naming a mode's motion, so it may also stretch others.", "The magnetic order has less symmetry than the atoms, and the modes are averaged over its domains, so any splitting that it causes is left out.", "The lines are at their harmonic, transverse frequencies. Stability away from Γ wasn't calculated. Intensities are areas, averaged over directions and for a mole of the formula as it's written. A relative one has the largest as 100. Brackets give the direction of the field that is absorbed. Only the main shares of the kinetic energy are given.", "The remaining notes are on the crystal's structure and ground state.", "In our tests on oxides, the gap in r²SCAN with a U missed measured ones by 0.5 eV on average, and was about as often too wide as too narrow.", "r²SCAN+U can choose the wrong magnetic order, or give one to a crystal that really has none."], "caution": "Some of these results are doubtful; see the notes after them.", "structure": {"cell": {"a": 3.297, "c": 41.678}, "sites": [["Zn", "3a", 0, 0, 0], ["Zn", "3a", 0, 0, 0.1261], ["Zn", "3a", 0, 0, 0.521], ["Fe", "3a", 0, 0, 0.3964], ["In", "3a", 0, 0, 0.2605], ["O", "3a", 0, 0, 0.0633], ["O", "3a", 0, 0, 0.1734], ["O", "3a", 0, 0, 0.348], ["O", "3a", 0, 0, 0.4451], ["O", "3a", 0, 0, 0.568], ["O", "3a", 0, 0, 0.9532]], "relaxed_in": "r²SCAN+U (U = 2.5 eV on Fe)", "starting_structure": "a calculated one, made by putting other elements into a structure from the Materials Project or the Crystallography Open Database and relaxing it with the learned potential PET-OMat"}, "values": {"infrared_active_lines": 20, "strongest_line_cm-1": 349, "its_intensity_km_per_mol": 1602, "total_intensity_km_per_mol": 6683, "highest_polar_longitudinal_frequency_cm-1": 659, "lines": [{"frequency_cm-1": 55, "symmetry": "E (⊥ c)", "relative_intensity": 0, "raman_active": true, "kinetic_energy": "In 46%, Zn 22%, O 19%"}, {"frequency_cm-1": 68, "symmetry": "E (⊥ c)", "relative_intensity": 0, "raman_active": true, "kinetic_energy": "Zn 75%, O 16%"}, {"frequency_cm-1": 94, "symmetry": "E (⊥ c)", "relative_intensity": 0, "raman_active": true, "kinetic_energy": "Zn 84%"}, {"frequency_cm-1": 133, "symmetry": "E (⊥ c)", "relative_intensity": 0, "raman_active": true, "kinetic_energy": "Fe 53%, Zn 34%"}, {"frequency_cm-1": 135, "symmetry": "A1 (∥ c)", "relative_intensity": 4, "raman_active": true, "kinetic_energy": "In 36%, O 25%, Zn 19%"}, {"frequency_cm-1": 160, "symmetry": "A1 (∥ c)", "relative_intensity": 0, "raman_active": true, "kinetic_energy": "Zn 74%, O 18%"}, {"frequency_cm-1": 240, "symmetry": "A1 (∥ c)", "relative_intensity": 5, "raman_active": true, "kinetic_energy": "Zn 66%, O 18%"}, {"frequency_cm-1": 249, "symmetry": "A1 (∥ c)", "relative_intensity": 0, "raman_active": true, "kinetic_energy": "Zn 71%, In 27%"}, {"frequency_cm-1": 341, "symmetry": "E (⊥ c)", "relative_intensity": 17, "raman_active": true, "kinetic_energy": "O 96%"}, {"frequency_cm-1": 349, "symmetry": "E (⊥ c)", "relative_intensity": 100, "raman_active": true, "kinetic_energy": "O 83%, In 15%"}, {"frequency_cm-1": 349, "symmetry": "A1 (∥ c)", "relative_intensity": 81, "raman_active": true, "kinetic_energy": "O 59%, Fe 39%"}, {"frequency_cm-1": 384, "symmetry": "E (⊥ c)", "relative_intensity": 52, "raman_active": true, "kinetic_energy": "O 84%, Zn 15%", "motion": "stretches Zn–O"}, {"frequency_cm-1": 398, "symmetry": "E (⊥ c)", "relative_intensity": 35, "raman_active": true, "kinetic_energy": "O 87%", "motion": "stretches Zn–O"}, {"frequency_cm-1": 409, "symmetry": "E (⊥ c)", "relative_intensity": 8, "raman_active": true, "kinetic_energy": "O 87%", "motion": "stretches Zn–O"}, {"frequency_cm-1": 435, "symmetry": "A1 (∥ c)", "relative_intensity": 54, "raman_active": true, "kinetic_energy": "O 92%"}, {"frequency_cm-1": 531, "symmetry": "A1 (∥ c)", "relative_intensity": 0, "raman_active": true, "kinetic_energy": "O 97%", "motion": "stretches Fe–O"}, {"frequency_cm-1": 560, "symmetry": "A1 (∥ c)", "relative_intensity": 1, "raman_active": true, "kinetic_energy": "O 87%", "motion": "stretches Zn–O"}, {"frequency_cm-1": 587, "symmetry": "E (⊥ c)", "relative_intensity": 56, "raman_active": true, "kinetic_energy": "O 82%, Fe 18%", "motion": "stretches Fe–O"}, {"frequency_cm-1": 613, "symmetry": "A1 (∥ c)", "relative_intensity": 3, "raman_active": true, "kinetic_energy": "O 88%", "motion": "stretches Zn–O"}, {"frequency_cm-1": 636, "symmetry": "A1 (∥ c)", "relative_intensity": 0, "raman_active": true, "kinetic_energy": "O 94%", "motion": "stretches Zn–O"}]}, "ground_state": {"method": "r²SCAN+U", "program": "dft", "energy_above_hull_meV_per_atom": 10, "magnetic_order": "antiferromagnetic"}, "notes_on_the_results": {"notes": ["The second strongest line, at 349 cm⁻¹, is 81% as strong as the strongest, so a small error could make them change places.", "The Born charges, as means over directions and each element's atoms, are 2.19 for Zn, 3.19 for Fe, 3.24 for In and −2.16 for O. A line's dipole needn't follow from the mean Born charges, since their principal values run from −2.58 to −1.26 for O.", "The remaining notes are on the crystal's structure and ground state.", "A non-collinear magnetic order, of which none was calculated, is likely to be lower.", "In its magnetic order, a distortion shifts atoms by up to 0.02 Å, which is averaged out in the structure that is given."]}, "run_times": {"this_property": ["r²SCAN+U finite-difference Γ-point phonons with their ground state (22 atoms, 60 k-points, spin-polarised): 8.0 min on 16 vCPUs (AMD EPYC).", "r²SCAN+U single point with Berry-phase polarisation, 45 runs (22 atoms, 90 k-points, spin-polarised): 17 to 48 s each on 16 vCPUs (AMD EPYC), summing to 20 min.", "HSE06 single point (22 atoms, 18 k-points, spin-polarised): 36 s on 16 vCPUs (AMD EPYC).", "HSE06 DFPT permittivity and Born charges with their ground state (22 atoms, 18 k-points, further k-points of its own for the field's response, spin-polarised): 6.9 min on 32 vCPUs (AMD EPYC).", "Together these used 11 vCPU-hours."]}}